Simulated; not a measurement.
{"formula": "BaRhAgSn2", "space_group": "I-4m2", "property": "Mössbauer parameters", "of": {"nucleus": "119Sn"}, "method": {"name": "r²SCAN", "program": "dft", "known_error": "In our tests its isomer shifts missed 27 measured ones by 0.12 mm/s on average, and its splittings were typically a quarter off, and too large for tin(II)."}, "notes": ["The parameters are for atoms at rest. Velocities are for the γ ray of 23.87 keV. The splitting has the sign of eQVzz, for the excited level's tabulated quadrupole moment Q of −132 mb (Stone, IAEA, INDC(NDS)-0833, 2021).", "The isomer shift is against CaSnO₃ or SnO₂, from the density at the nucleus by a straight line that is fitted to the measured shifts of 27 sites. How well it ranks similar crystals hasn't been tested.", "Spin–orbit coupling is left out, which can move the gradients at and beside Sn. In our tests it moved some heavy elements' by next to nothing, and Bi's in Bi₂Se₃ by over half."], "values": {"sites": {"Sn": {"isomer_shift_mm_per_s": 1.93, "quadrupole_splitting_mm_per_s": -1.08, "Vzz_1e21_V_per_m2": 12.3, "asymmetry": 0.61, "Vzz_axis": "along c"}}}, "structure": {"cell": {"a": 4.774, "c": 11.256}, "sites": [["Ba", "2a", 0, 0, 0], ["Rh", "2c", 0, 0.5, 0.25], ["Ag", "2d", 0, 0.5, 0.75], ["Sn", "4e", 0, 0, 0.3623]], "relaxed_in": "r²SCAN", "starting_structure": "a calculated one from the Open Quantum Materials Database"}, "ground_state": {"method": "r²SCAN", "program": "dft", "energy_above_hull_meV_per_atom": 105, "magnetic_order": "none"}, "notes_on_the_results": {"notes": ["By Löwdin's projections, Sn's valence shell holds 1.43 s and 2.87 p electrons, of which the p orbital along the axis of Vzz holds 0.85 electrons, and the two across it 1.01 each on average. These counts move charge from anions to cations, so they compare only between sites with like neighbours, and to about 0.03 electron. In our tests an imbalance of under 0.2 electron followed the gradient poorly. In a few test crystals an s electron was worth about +3.6 mm/s of shift, and a p electron −0.4."]}, "run_times": {"this_property": ["r²SCAN single point with electric field gradients, 2 runs (5 atoms): 43 s (1,600 k-points) and 81 s (3,200 k-points) on 4 vCPUs (Intel Xeon).", "r²SCAN single point (5 atoms, 864 k-points): 69 s on 4 vCPUs (Intel Xeon).", "Together these used 13 vCPU-minutes."]}}